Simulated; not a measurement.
{"formula": "BaVSbO6", "space_group": "P-31c", "property": "electric field gradients and quadrupole couplings", "method": {"name": "r²SCAN", "program": "dft", "known_error": "In our tests on 74 crystals, 83 quadrupole couplings of various elements lay typically 10% from the measured ones, and within 25% four times in five, though small ones can be far off."}, "notes": ["The gradients are for atoms at rest. Vzz is the tensor's principal value of largest size. A coupling is the size of eQVzz/h, for the isotope's tabulated quadrupole moment Q (Stone, IAEA, INDC(NDS)-0833, 2021).", "Spin–orbit coupling is left out, which can move the gradients at and beside Sb. In our tests it moved some heavy elements' by next to nothing, and Bi's in Bi₂Se₃ by over half.", "The remaining notes are on the crystal's structure and ground state.", "The gap in r²SCAN is typically 20 to 30% too narrow, by our tests."], "values": {"sites": {"Ba": {"Vzz_1e21_V_per_m2": -7.45, "asymmetry": 0.0, "isotope": "137Ba", "quadrupole_coupling_size_MHz": 42.5, "highest_NQR_line_MHz": 21.2}, "V": {"Vzz_1e21_V_per_m2": -0.57, "asymmetry": 0.0, "isotope": "51V", "quadrupole_coupling_size_MHz": 0.715, "highest_NQR_line_MHz": 0.153}, "Sb": {"Vzz_1e21_V_per_m2": 0.83, "asymmetry": 0.0, "Vzz_axis": "along c", "isotope": "121Sb", "quadrupole_coupling_size_MHz": 10.9, "highest_NQR_line_MHz": 3.26}, "O": {"Vzz_1e21_V_per_m2": 5.27, "asymmetry": 0.35, "isotope": "17O", "quadrupole_coupling_size_MHz": 3.26, "highest_NQR_line_MHz": 0.955}}}, "structure": {"cell": {"a": 5.197, "c": 11.428}, "sites": [["Ba", "2b", 0, 0, 0], ["V", "2c", "1/3", "2/3", 0.25], ["Sb", "2d", "2/3", "1/3", 0.25], ["O", "12i", 0.0142, 0.4034, 0.1543]], "relaxed_in": "r²SCAN", "starting_structure": "a calculated one from the Alexandria database"}, "ground_state": {"method": "r²SCAN", "program": "dft", "energy_above_hull_meV_per_atom": 90, "magnetic_order": "none"}, "notes_on_the_results": {"notes": ["By Löwdin's projections, Sb's p orbital along the axis of Vzz holds 0.57 electrons, and the two across it 0.58 each on average. These counts move charge from anions to cations, so they compare only between sites with like neighbours, and to about 0.03 electron. In our tests an imbalance of under 0.2 electron followed the gradient poorly."]}, "run_times": {"this_property": ["r²SCAN single point with electric field gradients (18 atoms, 196 k-points): 15 s on 4 vCPUs (AMD EPYC).", "r²SCAN single point (18 atoms, 196 k-points): 24 s on 4 vCPUs (AMD EPYC).", "Together these used 2.6 vCPU-minutes."]}}